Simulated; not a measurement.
{"formula": "Y2Ta2C3", "space_group": "C2/m", "property": "orbital make-up of the electronic states", "method": {"name": "r²SCAN, with Löwdin's projections of the states", "program": "our DFT code", "known_error": "In our tests on 61 crystals, our DFT code and VASP agreed within 0.05 eV on a centre and 1 point on a share nine times in ten, but another choice of orbitals often changes a share by 10 to 60% of itself, and typically moves a centre by 0.1 eV, or by 0.3 for an early metal's d and 0.7 for a metal's p."}, "notes": ["Our DFT code projects the states on free atoms' orbitals, made orthogonal by Löwdin's method, and our own script averages over energy, so counts and shares are approximate.", "A shell's centre is the mean energy of the middle 80% of its filled states, over all its element's atoms, and its marks are the means around their 10% and 90% points. Its count includes its share of the bonds, so a formally empty shell has one too.", "Energies are from the Fermi level, and states are counted down to −17 eV. A shell may have gaps between its marks, so its centre is a mean and needn't be a level. Weight in a distant band can pull a mark far out, and the centre too.", "Densities of states are of both spins, and are converged to about 5%, except beside narrow peaks and in dips. Those at the Fermi level are averaged over about 0.1 eV, so beside a steep edge they take in its tail.", "The rest of the states lies in shells that aren't named, such as most elements' outer s, or in no orbital, as between the atoms. Most metals' empty p shells aren't projected on, so their neighbours' counts and shares take in part of that weight.", "The d shell of Y is wide enough to take in part of the neighbours' states, so its weight in the filled states and at the Fermi level can be too high.", "These states are calculated without spin–orbit coupling, which would split Ta 5d."], "values": {"filled_shells": {"Y 4d": {"electrons_per_atom": 2.0, "centre_eV": null, "lower_mark_eV": null, "upper_mark_eV": -0.5}, "Ta 5d": {"electrons_per_atom": 3.7, "centre_eV": null, "lower_mark_eV": null, "upper_mark_eV": -0.6}, "C 2p": {"electrons_per_atom": 3.3, "centre_eV": -3.15, "lower_mark_eV": -4.9, "upper_mark_eV": -1.6}}, "states_at_the_fermi_level_per_eV_per_atom": 0.43, "mean_states_per_eV_per_atom_in_ranges_from_the_fermi_level": {"−1.5 to 0 eV": 0.41, "−0.3 to 0 eV": 0.36, "0 to 0.3 eV": 0.43, "0 to 1.5 eV": 0.39}, "shares_at_the_fermi_level_percent": {"Ta 5d": 41, "Y 4d": 39, "C 2p": 12, "the rest": 9}, "states_at_the_fermi_level_per_eV_per_atom_of_its_element": {"Y 4d": 0.59, "Ta 5d": 0.61, "C 2p": 0.12}}, "structure": {"cell": {"a": 11.727, "b": 3.388, "c": 5.784, "beta": 108.68}, "sites": [["Y", "4i", 0.3892, 0, 0.1662], ["Ta", "4i", 0.1482, 0, 0.334], ["C", "2a", 0, 0, 0], ["C", "4i", 0.2546, 0, 0.7291]], "relaxed_in": "r²SCAN", "starting_structure": "a calculated one from the Alexandria database"}, "ground_state": {"method": "r²SCAN", "program": "our DFT code", "energy_above_hull_meV_per_atom": 1, "magnetic_order": "none"}, "notes_on_the_results": {"notes": ["Part of Y 4d lies far down, among the s bands, which pull its lower mark down to −8.9 eV, and can pull its centre too, which comes out at −2.73 eV, so neither is given as a value.", "Part of Ta 5d lies far down, among the s bands, which pull its lower mark down to −8.4 eV, and can pull its centre too, which comes out at −3.14 eV, so neither is given as a value.", "Within 1.5 eV of the Fermi level the density of states, per eV and atom and averaged over about 0.1 eV, is highest (0.59) at −1.00 eV. It stays above half of that from −1.28 to +0.38 eV. Within 1.5 eV of the Fermi level it is lowest (0.26) at the upper end of that range."]}, "run_times": {"this_property": ["Our DFT code, r²SCAN single point with density of states (7 atoms, 847 k-points, 4,800-point k-mesh for the density of states): 29 s on 16 vCPUs (AMD EPYC)."]}}